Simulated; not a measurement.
{"formula": "Mg8Ir2Pt", "space_group": "Immm", "property": "Mössbauer parameters", "of": {"nucleus": "193Ir"}, "method": {"name": "r²SCAN", "program": "dft", "known_error": "These runs use's own PAW data, which differ from the ground state's."}, "notes": ["Spin–orbit coupling is left out, which can move the gradients at and beside Ir and Pt. In our tests it moved some heavy elements' by next to nothing, and Bi's in Bi₂Se₃ by over half."], "structure": {"cell": {"a": 4.455, "b": 6.612, "c": 13.135}, "sites": [["Mg", "4g", 0, 0.2902, 0], ["Mg", "4i", 0, 0, 0.1634], ["Mg", "8l", 0, 0.2253, 0.3467], ["Ir", "4j", 0.5, 0, 0.3168], ["Pt", "2b", 0, 0.5, 0.5]], "relaxed_in": "r²SCAN", "starting_structure": "a calculated one from the Alexandria database"}, "values": {"sites": {"Ir": {"isomer_shift_mm_per_s": 1.08, "quadrupole_splitting_mm_per_s": 0.52, "Vzz_1e21_V_per_m2": 3.23, "asymmetry": 0.49, "Vzz_axis": "along b"}}}, "ground_state": {"method": "r²SCAN", "program": "dft", "energy_above_hull_meV_per_atom": 29, "magnetic_order": "none"}, "notes_on_the_results": {"notes": ["The parameters are for atoms at rest. Velocities are for the γ ray of 73 keV. The splitting has the sign of eQVzz, for the ground level's tabulated quadrupole moment Q of +751 mb (Stone, IAEA, INDC(NDS)-0833, 2021).", "At Ir, a coarser mesh of k-points changes the quadrupole splitting by 0.09 mm/s.", "By Löwdin's projections in the DFT code, Ir's d orbitals hold 8.85 electrons, and dxy + dx²−y² − (dxz + dyz)/2 − dz² is +0.04, with z along the axis of Vzz. These counts move charge from anions to cations, so they compare only between sites with like neighbours, and to about 0.03 electron. A positive imbalance makes Vzz more positive, but uneven p orbitals, which aren't counted, often outweigh it.", "The isomer shift is against Ir metal, from the density at the nucleus by a straight line that is fitted to the measured shifts of 7 sites. So few sites make the known error itself unsure, and five of them are complex ions, which we calculated in salts of our own choice.", "The remaining notes are on the crystal's structure and ground state.", "The crystal's relaxation began in space group C2/m with 11 atoms in the primitive cell, and ended within 0.03 Å of the higher symmetry of space group Immm."]}, "run_times": {"this_property": ["r²SCAN single point with electric field gradients (11 atoms, 960 k-points): 54 s on 4 vCPUs (Intel Xeon).", "r²SCAN single point with electric field gradients on a coarser k-mesh as a check (11 atoms, 480 k-points): 51 s on 4 vCPUs (Intel Xeon).", "r²SCAN single point (11 atoms, 480 k-points): 13 s on 16 vCPUs (AMD EPYC).", "Together these used 10 vCPU-minutes."]}}